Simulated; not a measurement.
{"formula": "BiSbO4", "space_group": "C2/c", "property": "the electronic and static permittivities, Born charges and optical vibrations at Γ", "method": {"name": "the dielectric response, starting from the crystal as relaxed in RPBE", "program": "our DFT code", "run_in": "RPBE", "as_run": ["Our DFT code calculated the response to a field and the vibrations at Γ by perturbation theory in RPBE, for the relaxed crystal. The k-mesh may be coarse for the vibrations. It wasn't refined further, since a small error in their forces would change the static permittivity by under 4%."], "by_quantity": ["birefringence: RPBE, of the electrons alone, at long wavelengths; in size", "refractive index: RPBE, of the electrons alone, at long wavelengths"], "in_general": "Perturbation theory gives the electronic permittivity and, except in most magnets, the Born charges. Where it can't take the ground state's functional, another stands in. Harmonic vibrations give the ions' part. Against measurements, r²SCAN's electronic permittivity was typically 5% off (HSE06's 2%), at worst 31% high or 66% low, and the top frequency 3%. Across 120 crystals, r²SCAN's static permittivity was typically 4% off below 20, and 21% above. Our DFT code gives the electrons' response and force constants. A repeat uses VASP. Our own scripts take slopes where runs give only forces or Berry phases, impose symmetry and sum rules, find the modes, and apply Gonze and Lee's formulas."}, "notes": ["Our DFT code calculated the response to a field and the vibrations at Γ by perturbation theory in RPBE, for the relaxed crystal. The k-mesh may be coarse for the vibrations. It wasn't refined further, since a small error in their forces would change the static permittivity by under 4%."], "structure": {"cell": {"a": 12.299, "b": 5.012, "c": 5.752, "beta": 101.81}, "sites": [["Bi", "4e", 0, 0.2276, 0.25], ["Sb", "4c", 0.25, 0.25, 0], ["O", "8f", 0.0965, 0.0928, 0.9573], ["O", "8f", 0.1882, 0.5034, 0.7239]], "relaxed_in": "RPBE", "starting_structure": "a measured one from the Crystallography Open Database"}, "values": {"electronic_permittivity": 5.51, "static_permittivity": 20.2, "refractive_index": 2.347, "birefringence": 0.189, "lowest_optical_vibration_at_Γ_in_cm⁻¹": 53, "highest_vibration_at_Γ_without_the_longitudinal_shift_in_cm⁻¹": 691, "highest_vibration_at_Γ_with_the_longitudinal_shift_in_cm⁻¹": 691}, "notes_on_the_results": {"notes": ["Electronic permittivity ε∞, with the ions held: 5.16 along b, and from 5.31 to 6.05 in the plane of a and c, with a mean of 5.51. Well below the gap and above the vibrations, the mean gives a refractive index of 2.347, and the birefringence is 0.189.", "Born charges in e, as means over directions: Bi +4.38 (principal values +3.77, +4.03 and +5.33), Sb +5.35 (principal values +4.50, +5.58 and +5.97), O1 −2.50 (principal values −3.60, −2.72 and −1.17), O2 −2.37 (principal values −3.34, −2.35 and −1.41).", "Static permittivity, with the ions free and the cell held: 15.6 along b, and from 18.8 to 26.2 in the plane of a and c, with a mean of 20.2. Of the 14.7 that the ions add to the mean, 3.73 comes from the vibration at 150 cm⁻¹ (kinetic energy 43% O, 35% Bi and 22% Sb), 2.25 from that at 232 cm⁻¹ (78% O and 22% Sb) and 1.46 from that at 373 cm⁻¹ (56% O and 41% Sb). The lowest vibration that adds 0.1 or more is at 80 cm⁻¹ (44% Bi, 42% Sb and 15% O), and adds 1.05. The polar vibrations' mean frequency, weighted by what each adds and taken over inverse squares, is 173 cm⁻¹.", "Optical vibrations at Γ, without the longitudinal shift, run from 53 to 691 cm⁻¹, and number 33. The lowest one's kinetic energy is 100% Bi, and the highest one's 100% O. With the field that a long polar wave brings, the polar vibrations reach 664 cm⁻¹ at most, so the highest frequency is still the 691 of one that isn't polar."]}, "run_times": {"this_calculation": ["Our DFT code, RPBE DFPT Γ-point phonons, permittivity and Born charges with their ground state (12 atoms, 100 k-points, 100-point k-mesh for the density and further k-points of its own for the field's response): 34 s on 16 vCPUs (Intel Xeon)."]}}